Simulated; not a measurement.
{"series": "surface segregation, as the crystal changes (dopant: C; face: (001)-2×1; cover: none)", "what_changes": "the crystal", "about": "These values are gathered from the members' own records, and the series may have further members that aren't given here. A pair of members is compared in the methods that have both. The methods disagree on it if two put it in opposite orders, each by more than any stated margin, and it's otherwise too close to tell if one is within that margin. Signs are counted likewise. A percentage is null where the mean size is within the margin. Agreement between methods doesn't show that they're right.", "quantities": [{"quantity": "the segregation energy from a deep layer to the lowest site in the outermost layer of the atoms that it replaces, with any cover left in place, in eV", "methods_and_checks": ["Plane-wave PAW DFT on slabs in the DFT code, with no zero-point terms. The structures were relaxed with r²SCAN+rVV10, and any other method is a single point on those. This sort of step missed our check against measurements. Against 6 measured segregation enthalpies on Si(001) and Ge(001), r²SCAN+rVV10 was off by 0.29 eV on average (53% of their mean size), and too low in 4. On the same structures the error was 0.30 eV (53%) in HSE06-D3(BJ), 0.26 eV (47%) in rev-vdW-DF2, 0.28 eV (51%) in RPBE. Of 9 differences over 0.3 eV between those cases, r²SCAN+rVV10 had the right sign in 8, and was off by 0.39 eV (72%) on average. The references are all one laboratory's, from growth that may not have reached equilibrium, and no compound was checked. RPBE has no dispersion term, so can put a state that dispersion binds, as it does a large adsorbed molecule, far too high. The methods' agreement is therefore also counted without it. "], "members": [{"member": "Ge, in a cell of four dimers", "r²SCAN+rVV10": -0.51, "HSE06-D3(BJ)": -0.46, "rev-vdW-DF2": -0.28, "RPBE": -0.3}, {"member": "Si", "r²SCAN+rVV10": -0.85, "HSE06-D3(BJ)": -0.78, "rev-vdW-DF2": -0.69, "RPBE": -0.74}], "agreement": {"margin": 0.03, "all methods but RPBE": {"on_each_member's_sign": {"agree": 2, "disagree": 0}, "on_each_pair's_order": {"agree": 1, "disagree": 0}}, "all methods": {"on_each_member's_sign": {"agree": 2, "disagree": 0}, "on_each_pair's_order": {"agree": 1, "disagree": 0}}, "HSE06-D3(BJ) against r²SCAN+rVV10": {"on_each_member's_sign": {"agree": 2, "disagree": 0}, "on_each_pair's_order": {"agree": 1, "disagree": 0}, "mean_difference": 0.06, "mean_absolute_difference_as_percent_of_the_mean_size": 8.8, "mean_absolute_difference_in_changes_between_members_as_percent_of_their_mean_size": 5.9}, "rev-vdW-DF2 against r²SCAN+rVV10": {"on_each_member's_sign": {"agree": 2, "disagree": 0}, "on_each_pair's_order": {"agree": 1, "disagree": 0}, "mean_difference": 0.195, "mean_absolute_difference_as_percent_of_the_mean_size": 28.7, "mean_absolute_difference_in_changes_between_members_as_percent_of_their_mean_size": 20.6}, "RPBE against r²SCAN+rVV10": {"on_each_member's_sign": {"agree": 2, "disagree": 0}, "on_each_pair's_order": {"agree": 1, "disagree": 0}, "mean_difference": 0.16, "mean_absolute_difference_as_percent_of_the_mean_size": 23.5, "mean_absolute_difference_in_changes_between_members_as_percent_of_their_mean_size": 29.4}}}, {"quantity": "the segregation energy from a deep layer to the lowest site in the second outermost layer of the atoms that it replaces, with any cover left in place, in eV", "methods_and_checks": ["Plane-wave PAW DFT on slabs in the DFT code, with no zero-point terms. The structures were relaxed with r²SCAN+rVV10, and any other method is a single point on those. This sort of step missed our check against measurements. Against 6 measured segregation enthalpies on Si(001) and Ge(001), r²SCAN+rVV10 was off by 0.29 eV on average (53% of their mean size), and too low in 4. On the same structures the error was 0.30 eV (53%) in HSE06-D3(BJ), 0.26 eV (47%) in rev-vdW-DF2, 0.28 eV (51%) in RPBE. Of 9 differences over 0.3 eV between those cases, r²SCAN+rVV10 had the right sign in 8, and was off by 0.39 eV (72%) on average. The references are all one laboratory's, from growth that may not have reached equilibrium, and no compound was checked. RPBE has no dispersion term, so can put a state that dispersion binds, as it does a large adsorbed molecule, far too high. The methods' agreement is therefore also counted without it. "], "members": [{"member": "Ge, in a cell of four dimers", "r²SCAN+rVV10": -0.33, "HSE06-D3(BJ)": -0.25, "rev-vdW-DF2": -0.38, "RPBE": -0.39}, {"member": "Si", "r²SCAN+rVV10": -0.29, "HSE06-D3(BJ)": -0.18, "rev-vdW-DF2": -0.23, "RPBE": -0.26}], "agreement": {"margin": 0.03, "all methods but RPBE": {"on_each_member's_sign": {"agree": 2, "disagree": 0}, "on_each_pair's_order": {"agree": 1, "disagree": 0}}, "all methods": {"on_each_member's_sign": {"agree": 2, "disagree": 0}, "on_each_pair's_order": {"agree": 1, "disagree": 0}}, "HSE06-D3(BJ) against r²SCAN+rVV10": {"on_each_member's_sign": {"agree": 2, "disagree": 0}, "on_each_pair's_order": {"agree": 1, "disagree": 0}, "mean_difference": 0.095, "mean_absolute_difference_as_percent_of_the_mean_size": 30.6, "mean_absolute_difference_in_changes_between_members_as_percent_of_their_mean_size": 75.0}, "rev-vdW-DF2 against r²SCAN+rVV10": {"on_each_member's_sign": {"agree": 2, "disagree": 0}, "on_each_pair's_order": {"agree": 1, "disagree": 0}, "mean_difference": 0.005, "mean_absolute_difference_as_percent_of_the_mean_size": 17.7, "mean_absolute_difference_in_changes_between_members_as_percent_of_their_mean_size": 275.0}, "RPBE against r²SCAN+rVV10": {"on_each_member's_sign": {"agree": 2, "disagree": 0}, "on_each_pair's_order": {"agree": 1, "disagree": 0}, "mean_difference": -0.015, "mean_absolute_difference_as_percent_of_the_mean_size": 14.5, "mean_absolute_difference_in_changes_between_members_as_percent_of_their_mean_size": 225.0}}}]}